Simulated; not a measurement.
{"formula": "PbZrO3", "space_group": "Cm", "property": "quasiparticle band gap", "method": {"name": "G₀W₀ from r²SCAN, without phonons or spin–orbit coupling, but for the values that name the coupling", "program": "dft", "known_error": "In our tests on 47 oxides of early transition metals, G₀W₀ from r²SCAN was nearly always too wide: by 0.3 eV on average against ten band gaps, and by 1.2 against 37 edges of absorption. With Ti, V or Cr that is probably partly because our basis is incomplete."}, "notes": ["For the gap with spin–orbit coupling, each band edge is moved as the coupling moves it in r²SCAN.", "Excitons absorb light below this gap: by some tens of meV in a covalent semiconductor, by up to several tenths of an eV in an oxide, and by 1 to 4 eV where molecular ions or separate groups, such as NO₂⁻ or VO₄³⁻, hold them.", "The DFT code gives the quasiparticle levels, and our own scripts extrapolate them in plane waves and k-points and interpolate them onto a denser mesh of k-points.", "Coordinates of k are in the reciprocal axes of the conventional cell."], "values": {"band_gap_eV": 4.02, "gap_type": "direct", "valence_top_at": "zone-boundary point k = (1, 0, 0)", "conduction_bottom_at": "zone-boundary point k = (1, 0, 0)", "least_direct_gap_eV": 4.02, "numerical_error_eV": 0.1, "quasiparticle_weight_at_valence_top": 0.77, "quasiparticle_weight_at_conduction_bottom": 0.83, "gap_between_the_same_states_in_r²SCAN_eV": 3.08, "gap_between_the_same_states_with_bare_exchange_eV": 9.0, "band_gap_with_spin_orbit_eV": 3.77, "least_direct_gap_with_spin_orbit_eV": 3.77}, "structure": {"cell": {"a": 8.392, "b": 8.266, "c": 4.203, "beta": 90.61}, "sites": [["Pb", "2a", 0, 0, 0], ["Pb", "2a", 0.4842, 0, 0.9489], ["Zr", "4b", 0.2134, 0.2504, 0.521], ["O", "2a", 0.1611, 0, 0.5524], ["O", "2a", 0.713, 0, 0.5792], ["O", "4b", 0.1873, 0.233, 0.0392], ["O", "4b", 0.4516, 0.2192, 0.5635]], "relaxed_in": "r²SCAN", "starting_structure": "a calculated one from the Alexandria database"}, "ground_state": {"method": "r²SCAN", "program": "dft", "energy_above_hull_meV_per_atom": 38, "band_gap_eV": 3.08, "band_gap_with_spin_orbit_eV": 2.82, "magnetic_order": "none"}, "notes_on_the_results": {"notes": ["On 36 k-points, with the screening and the empty bands cut off at 100 eV, G₀W₀'s gap is an unconverged 3.54 eV. Extrapolating the mesh, from 16 and 36 points, changes that by +0.01 eV. Extrapolating the basis, by runs with harder PAW files and cutoffs of up to 260 eV on a coarser mesh, and by a remainder that is fitted to higher cutoffs in small cells, changes it by +0.47 eV. The numerical error is about ±0.10 eV, mostly from the basis."]}, "run_times": {"this_property": ["G₀W₀@r²SCAN quasiparticle energies with their ground state, 6 runs (10 atoms): from 8 s (4 k-points, 375 bands, 100 eV screening cutoff) to 67 s (4 k-points, 1,440 bands, 260 eV screening cutoff) on 4 vCPUs (AMD EPYC), summing to 3.3 min.", "r²SCAN single point with band energies, 2 runs (10 atoms, 64 k-points): 8 s (bands at 2 k-points) and 10 s (bands at 15 k-points) on 4 vCPUs (AMD EPYC).", "r²SCAN+SOC single point with band energies (10 atoms, 64 k-points, with a search for the band edges over many further k-points): 25 s on 16 vCPUs (AMD EPYC).", "Together these used 21 vCPU-minutes."]}}